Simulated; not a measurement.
{"formula": "YPtSb", "space_group": "F-43m", "property": "relaxed structure and ground state", "method": {"name": "r²SCAN+D4", "program": "dft", "in_general": "The crystal is relaxed with density functional theory in a plane-wave PAW code, using r²SCAN+D4, with spin. That is r²SCAN, a meta-GGA functional, with the D4 correction for dispersion forces. DFT starts from a learned potential's guess (PET-MAD or PET-OMat) where that lies near the starting structure, and from the starting structure too where the guess goes far. A few collinear magnetic orders are tried wherever a moment survives, and the relaxation keeps the starting symmetry unless such an order lowers it. All this is at 0 K, for perfectly ordered crystals, without zero-point energy, spin–orbit coupling or a Hubbard U. D4 adds an attraction between pairs of atoms, whose strength goes by their elements, their numbers of neighbours and their estimated charges, and a term for triples. For many elements the pairs' strength can change abruptly with the number of neighbours, which put steps of up to 40 meV per atom in the energies of their measured crystals as we scaled the cells. Such steps turned up with Be, Na, Mg, K, Ca, Cr, Mn, Fe, Co, Ni, Rb, Sr, Tc, Ru, Pd, In, Sn, Cs, Ba, Eu, Re, Os, Tl and Pb, though seldom with some of them. Smaller ones, of up to about 7 meV per atom, also turned up with some of the other elements, most often Mo and W."}, "structure": {"cell": {"a": 6.565}, "sites": [["Y", "4a", 0, 0, 0], ["Pt", "4c", 0.25, 0.25, 0.25], ["Sb", "4b", 0.5, 0.5, 0.5]], "relaxed_in": "r²SCAN+D4", "starting_structure": "a measured one from the Crystallography Open Database", "before_relaxation": {"space_group": "F-43m", "cell": {"a": 6.516}, "sites": [["Y", "4a", 0, 0, 0], ["Pt", "4c", 0.25, 0.25, 0.25], ["Sb", "4b", 0.5, 0.5, 0.5]]}}, "values": {"volume_Å3_per_atom": 23.58, "density_g_per_cm3": 9.53, "formation_energy_eV_per_atom": -1.355, "band_gap_eV": 0.53, "least_direct_gap_eV": 0.53, "magnetic_order": "none"}, "measured": ["Measured at an unlisted temperature: a = 6.516 Å (Proc. Rare Earth Res. Conf., 11th 2, 642, 1974; COD 1537831). The relaxed volume is 2.3% larger."], "notes_on_the_results": {"notes": ["Relaxed YPtSb: space group F-43m, 3 atoms in the primitive cell, 23.58 Å³ per atom, 9.53 g/cm³", "Neighbours: Y has 4 Pt at 2.84 Å and 6 Sb at 3.28 Å. Pt has 4 Y at 2.84 Å and 4 Sb at 2.84 Å. Sb has 4 Pt at 2.84 Å and 6 Y at 3.28 Å.", "Formation energy: −1.355 eV per atom, from hcp Y (space group P6_3/mmc, ferromagnetic in r²SCAN+D4, unlike the real metal; the moments lower it by about 40 meV per atom), fcc Pt (space group Fm-3m) and rhombohedral Sb (space group R-3m).", "Magnetism: no moments survive from a start with parallel spins.", "Band gap (r²SCAN+D4): 0.53 eV, direct, at Γ."]}, "run_times": {"this_calculation": ["r²SCAN+D4 single point, 2 runs (3 atoms): 5 s (5×5×5 k-mesh, spin-polarised) and 5 s (8×8×8 k-mesh) on 4 vCPUs (Intel Xeon).", "r²SCAN+D4 relaxation (3 atoms, 7×7×7 k-mesh, 4 steps): 7 s on 4 vCPUs (Intel Xeon).", "r²SCAN+D4 single point with band energies, 2 runs (3 atoms, 7×7×7 k-mesh): 6 s (bands at 2 k-points) and 11 s (bands at 72 k-points) on 4 vCPUs (Intel Xeon).", "Together these used 2.3 vCPU-minutes."]}}